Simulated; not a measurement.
{"material": "P2₁/c La₂SiO₅(010) on P4₂/mnm IrO₂(110)", "what": "A dielectric film's permittivity, and the inverse capacitance of its ideal interface, calculated in r²SCAN+rVV10", "check_against_measurements": "The interface capacitance from this method failed its check against measurements, so it is only an ideal, abrupt interface's and shouldn't be taken for a real device's. On six measured capacitors it did worse than guessing, being about 60 m²/F too low for two of amorphous Al₂O₃, for which sapphire stood in, and from 7 too low to 9 too high for the others. The permittivities were far better than guessing, but also missed the bars that were set beforehand: the static one through a few crystals with soft modes, and the electronic one narrowly.", "cell": {"method": "Both lattices are from r²SCAN+rVV10 in VASP, and the electrode is strained to fit the film. This is the pair's smallest fit, whose faces needn't be those that would grow. The learned potential PET-MAD, with D3's dispersion, relaxed 32 placings and chose the endings and how the two lie. r²SCAN+rVV10 in our DFT code then relaxed the stack to 0.01 eV/Å, within any symmetry that it nearly had, and with the electrode's last 3 Å held where that potential left it. The DFT runs have no spin. It wasn't searched for unstable modes, and nothing tests whether the two would react.", "film": {"bulk_lattice_lengths_A": [9.279, 7.502, 7.012], "atoms": 112, "thickness_between_outer_atoms_A": 25.9, "plane_at_the_interface_before_relaxing": "1 O"}, "electrode": {"bulk_lattice_lengths_A": [4.47, 4.47, 3.159], "atoms": 72, "thickness_between_outer_atoms_A": 11.8, "plane_at_the_interface_before_relaxing": "3 O", "strain_in_the_plane": "+3.9% and −0.9%"}, "shortest_distance_across": "1.94 Å, from the electrode's Ir to the film's O"}, "definitions": "The permittivity is along the film's normal. For a film of thickness t, 1/C per area is t/(ε ε₀) plus this one interface's inverse capacitance, and a capacitor's other interface adds its own. t counts from where the film would begin if all its atoms had the density of its middle, and each Å by which that plane is moved into the film adds 11.29/ε m²/F. A negative value only means that the film acts thinner than t. The added oxide thickness is the same quantity in Å of SiO₂. The electrode's imperfect screening is included. A small part of that, the Fermi level's rise within its bands, was worked out from its levels outside the program. Here t counts from 0.67 Å above the electrode's highest atom. Our DFT code's own output counts t from the input's dielectric_boundary, midway between the two sides, and lacks that small part, so it prints another value.", "with_relaxed_ions": {"method": "r²SCAN+rVV10, on 4×3 k-points with 0.15 eV of Gaussian smearing. A charged sheet over the film draws in 3×10¹² electrons per cm², and the values come from a straight line through the potential's change in the film. The ions relax in its field, at 0 K, with the film free along its normal and in shear but clamped in its plane. Constant forces cancel those that the first relaxation left.", "program": "Our DFT code (PAW, 500 eV)", "known_error": "The permittivity was a median of 4% from measurements at room temperature, on 39 crystals, but four of the five measured above 30 came out 18 to 110% too high. The inverse capacitance failed its check, and in trials on about 40 stacks a thicker film, a tighter relaxation or an electrode's finer k-mesh moved it by up to 0.8 m²/F, but for one that then fell into another structure.", "warnings": ["Some of these results are doubtful; see the notes after them."], "errors_from_the_lines_bend_and_any_leak_alone": {"permittivity": 0.5, "inverse_capacitance_m2_per_F": 0.4}, "static_permittivity": 14.7, "inverse_interface_capacitance_m2_per_F": 0.2, "added_oxide_thickness_A": 0.1, "notes_on_the_results": {"warnings": ["The gate stack's results may be inaccurate because the permittivity varies by 3.6% near the middle of the film. Use a thicker film of one material."]}}, "with_frozen_ions": {"method": "r²SCAN+rVV10, on 4×3 k-points with 0.15 eV of Gaussian smearing. A charged sheet over the film draws in 3×10¹² electrons per cm², and the values come from a straight line through the potential's change in the film. The ions are frozen.", "program": "Our DFT code (PAW, 500 eV)", "known_error": "The permittivity was 5% too high on average, against 36 measured crystals. This inverse capacitance wasn't compared with measurements. A k-mesh twice as fine moved it by up to 0.3 m²/F on ten electrodes. VASP repeated it within 0.5 on five of the six stacks that had a value in both codes.", "errors_from_the_lines_bend_and_any_leak_alone": {"permittivity": 0.01, "inverse_capacitance_m2_per_F": 0.1}, "electronic_permittivity": 3.66, "inverse_interface_capacitance_m2_per_F": 2.3, "added_oxide_thickness_A": 0.8}, "bulk_crystal": {"method": "The dielectric response of the film's bulk crystal in r²SCAN+rVV10, along the film's normal, at 0 K and in a fixed cell", "program": "our DFT code", "known_error": "Against measurements, the electronic value was 5% too high on average (41 crystals). The static one was a median of 5% off (43), but up to 60% too high where a mode is soft, and over three times too high in rutile.", "pressure_at_this_lattice_GPa": 0.1, "static_permittivity": 14.5, "electronic_permittivity": 3.65}, "structure": {"about": "As relaxed above. The first 112 atoms are the film's.", "cell_in_the_plane_A": [[7.012, 0.0], [-2.962, 8.794]], "symbols": "O La O O La Si O O O O Si La O O La O O La O O La Si O O O O Si La O O La O O La O O La Si O O O O Si La O O La O O La O O La Si O O O O Si La O O La O O La O O La Si O O O O Si La O O La O O La O O La Si O O O O Si La O O La O O La O O La Si O O O O Si La O O La O O Ir Ir O O O O Ir Ir O O O O Ir Ir O O O O Ir Ir O O O O Ir Ir O O O O Ir Ir O O O O Ir Ir O O O O Ir Ir O O O O Ir Ir O O O O Ir Ir O O O O Ir Ir O O O O Ir Ir O O O", "positions_A": "-0.22 3.77 44.45; 0.97 5.51 43.41; -0.15 1.11 43.67; 1.05 7.83 43.65; -1.09 8.64 43.55; -0.34 2.69 43.28; -1.19 6.31 43.09; 3.31 5.44 42.83; 0.85 3.15 42.22; 5.33 2.69 42.29; 4.57 6.14 42.07; 5.18 0.21 41.99; 2.85 1.00 41.85; 4.35 7.73 41.69; 3.12 3.43 41.39; 4.87 5.26 40.74; 1.29 5.28 40.83; -0.44 3.44 40.06; 0.98 7.82 40.01; 6.39 1.05 39.96; 1.61 0.13 39.90; 1.13 6.26 39.56; 1.75 2.62 39.41; 4.23 3.18 39.17; -0.12 5.72 38.66; 2.38 6.24 38.49; 2.96 2.63 38.30; 2.46 8.74 38.10; -2.29 7.84 38.04; 3.13 1.05 37.95; 4.58 5.42 37.83; 2.75 3.59 37.03; -0.74 3.63 37.12; 1.07 5.43 36.37; 6.64 1.09 36.25; 1.23 7.83 36.19; -1.04 8.71 36.15; -0.55 2.67 35.84; -1.13 6.25 35.74; 3.40 5.66 35.51; 0.70 3.23 34.95; 5.23 2.64 34.75; 4.66 6.21 34.64; 5.14 0.16 34.33; 2.88 1.04 34.29; -2.54 7.79 34.23; 3.03 3.46 34.10; 4.87 5.26 33.36; 1.37 5.27 33.38; -0.47 3.47 32.65; 0.97 7.79 32.50; 6.38 1.05 32.45; 1.64 0.16 32.42; 1.16 6.21 32.10; 1.73 2.64 32.01; 4.21 3.23 31.77; -0.11 5.65 31.23; 2.37 6.25 30.99; 2.95 2.67 30.90; 2.47 8.73 30.58; -2.28 7.83 30.55; 3.13 1.09 30.50; 4.57 5.41 30.35; 2.73 3.62 29.62; -0.77 3.63 29.64; 1.07 5.42 28.91; 6.64 1.10 28.77; 1.23 7.84 28.71; -1.04 8.72 28.68; -0.56 2.67 28.37; -1.13 6.24 28.24; 3.41 5.64 28.04; 0.70 3.24 27.49; 5.23 2.65 27.26; 4.65 6.22 27.15; 5.14 0.17 26.84; 2.87 1.05 26.83; -2.55 7.80 26.76; 3.02 3.45 26.64; 4.85 5.29 25.85; 1.39 5.29 25.93; -0.48 3.44 25.16; 0.96 7.83 25.04; 6.37 1.04 24.97; 1.63 0.16 24.93; 1.16 6.25 24.67; 1.70 2.62 24.55; 4.17 3.18 24.37; -0.11 5.68 23.81; 2.36 6.29 23.54; 2.93 2.66 23.45; 2.46 8.77 23.07; -2.28 7.86 23.07; 3.10 1.11 22.97; 4.56 5.42 23.04; 2.72 3.67 22.22; -0.85 3.59 22.35; 1.00 5.41 21.55; -0.35 1.14 21.33; 1.23 7.82 21.19; -1.06 8.64 21.11; -0.68 2.72 20.99; -1.27 6.14 21.02; 3.31 5.36 20.19; 0.63 3.34 20.24; 4.98 2.59 20.05; 4.65 6.19 19.77; 5.31 0.19 19.35; 2.96 0.44 18.73; 4.34 7.77 19.71; 2.77 3.17 19.37; -1.52 5.62 18.52; -1.50 5.92 6.00; 1.35 4.45 7.21; -0.81 7.38 7.13; 0.94 6.44 7.08; 3.11 5.39 7.09; -1.48 5.91 8.36; 1.36 4.44 9.12; -1.47 5.91 10.30; 2.03 5.91 10.31; 3.78 4.97 10.30; 0.29 6.85 10.29; 1.36 4.45 11.50; -1.45 5.91 12.25; 1.37 4.43 13.45; -0.77 7.38 13.46; 0.96 6.43 13.45; 3.14 5.39 13.41; -1.42 5.92 14.64; 1.40 4.41 15.38; -1.41 5.88 16.60; 2.09 5.89 16.54; 3.85 4.97 16.50; 0.35 6.82 16.68; 1.52 4.41 17.75; 2.81 0.06 6.00; 2.70 7.38 7.21; 3.51 1.52 7.13; 5.25 0.57 7.08; -2.56 8.32 7.09; 2.84 0.05 8.36; 2.71 7.37 9.12; 2.84 0.05 10.30; 6.35 0.05 10.31; -1.88 7.90 10.30; 4.61 0.99 10.30; 2.71 7.38 11.49; 2.86 0.04 12.26; 2.73 7.37 13.43; 3.52 1.49 13.46; 5.27 0.57 13.47; -2.52 8.31 13.43; 2.87 0.02 14.69; 2.77 7.35 15.35; 2.91 0.06 16.73; 6.46 0.01 16.53; -1.79 7.88 16.66; 4.70 0.98 16.65; 2.74 7.33 17.69; 4.16 2.99 6.00; 0.00 1.52 7.21; 4.86 4.45 7.13; -0.41 3.51 7.08; 1.76 2.46 7.09; 4.19 2.98 8.36; 0.01 1.52 9.12; 4.19 2.98 10.30; 0.68 2.98 10.31; 2.43 2.04 10.30; -1.06 3.92 10.30; 0.00 1.51 11.50; 4.20 2.97 12.26; 0.02 1.51 13.44; 4.88 4.46 13.44; -0.40 3.50 13.47; 1.78 2.44 13.42; 4.07 3.03 14.61; 0.08 1.50 15.37; 4.32 2.97 16.52; 0.75 2.95 16.58; 2.51 2.04 16.64; -0.97 3.89 16.58; 0.05 1.47 17.76"}, "run_times": ["structure search with the learned potential PET-MAD and D3 (184 atoms): 625 s on 16 vCPUs (Intel Xeon).", "r²SCAN+rVV10 relaxation of the stack in our DFT code (184 atoms): 645 s on 32 vCPUs (AMD EPYC).", "r²SCAN+rVV10 gating of the stack with frozen ions in our DFT code (184 atoms): 640 s on 32 vCPUs (AMD EPYC).", "r²SCAN+rVV10 gating of the stack with relaxed ions in our DFT code (184 atoms): 3,762 s on 60 vCPUs (AMD EPYC).", "r²SCAN+rVV10 dielectric response of the bulk crystal in our DFT code (32 atoms): 319 s on 16 vCPUs (AMD EPYC)."]}